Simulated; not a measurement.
{"formula": "PbTe", "space_group": "Fm-3m", "property": "barrier to an ion's migration", "of": {"ion": "Pb", "charge": 2, "mechanism": "vacancy", "path": "the easiest"}, "method": {"name": "r²SCAN+rVV10 in a supercell, on paths from nudged elastic bands in the learned potential PET-MAD", "program": "The DFT code, with UPET 0.3.1 and ASE 3.30 for the paths", "known_error": "For doubly charged ions in crystals without moments we have compared only four barriers with measurements, which plain r²SCAN missed by 0.1 to 0.3 eV, three of them too low."}, "notes": ["The barrier is the least energy, above the lowest form of one isolated vacancy, at which the hops that were found join into an endless path. The energy to make the vacancy, its binding to other defects, and zero-point motion are left out.", "The supercell has 54 atoms and repeats every 13.8 Å, with the crystal's lattice held. The vacancy is made by removing Pb²⁺, against a uniform background charge, so no polaron goes with it.", "The potential's own values and the size corrections come from structures that the learned potential PET-MAD relaxed and DFT didn't. The potential was trained on r²SCAN, and has no notion of charge.", "Each energy has its own size correction, for the strain between the defect and its periodic copies, which the potential finds in a cell of 324 atoms. By a sum over point charges, the charge's interaction with its copies makes the barrier too high by about 0.5 eV divided by the static permittivity, which wasn't calculated.", "The search follows a limited number of forms and hops, and can miss a lower path.", "Fixed settings of the search for hops, unless a run says otherwise: BFGS relaxes the defect's forms to 0.015 eV/Å or for 150 steps, whichever comes first. A band starts with 5 to 9 images between its ends, and has springs of 1 eV/Å² and the improved tangent. FIRE moves it to 0.3 eV/Å or for 25 steps, and then, with its top image climbing and looser limits for the others, to 0.04 eV/Å or for 80 steps. A band that passes a resting place is split there. A top image that hasn't settled is then moved on its own, by BFGS. A hop is given up if its ends relax to other places, if over 0.12 eV/Å is left on its top image, or if an atom jumps over 2.2 Å between images. In a larger cell BFGS relaxes each form and saddle to 0.01 eV/Å or for 110 steps, with a saddle kept from moving along its band. Any band still running 120 minutes into the search is stopped, and so is any relaxation at 180 minutes.", "Fixed settings of DFT's correction of a hop: it takes up to 10 quasi-Newton steps, which start from the potential's force constants and move no atom over 0.2 Å. They end once the next is predicted to change the energy by under 0.02 eV, or 0.06 after the last that is allowed, and that change is added. A saddle whose first forces reach 0.15 eV/Å (rms) is also tested by a step off it.", "The values leave out spin–orbit coupling.", "The remaining notes are on the crystal's structure and ground state.", "The ground state's two gaps alone don't show whether spin–orbit coupling has inverted the bands.", "Without spin–orbit coupling, the gap in r²SCAN+rVV10 of a compound of Pb, Bi or Po can be far wider than the real one, as it is in PbTe and Bi₂Te₃.", "With spin–orbit coupling a gap in r²SCAN+rVV10 is usually too narrow, unless the bands are inverted, so it needn't be nearer the real one than the gap without."], "caution": "Some of these results are doubtful; see the notes after them.", "values": {"barrier_eV": 1.36, "path_crosses_the_crystal": "in all three directions", "hops_calculated_in_DFT": [{"between": "two Pb sites", "length_Å": 4.59, "direction": "along ⟨110⟩", "saddle_above_the_lowest_form_eV": 1.36}], "neighbours_of_the_moving_ion": {"at_the_limiting_saddle": "4 Te at 3.01 to 3.20 Å and 2 Pb at 3.47 Å", "nearest_other_atom_there": "Te at 4.74 Å", "nearest_Te_there_had_they_not_moved": "2.56 to 3.36 Å", "nearest_Te_when_it_is_on_its_lattice_site": "6 at 3.25 Å"}, "size_correction_in_the_barrier_eV": -0.02, "by_the_learned_potential_alone": {"barrier_eV": 1.4, "energies_along_the_limiting_hop_without_size_correction_eV": [0.0, 0.14, 0.55, 1.24, 1.41, 1.41, 1.41, 1.25, 0.58, 0.14, 0.0], "limiting_hop_bows_by_Å": 1.0}}, "structure": {"cell": {"a": 6.492}, "sites": [["Pb", "4a", 0, 0, 0], ["Te", "4b", 0.5, 0.5, 0.5]], "relaxed_in": "r²SCAN+rVV10", "starting_structure": "a measured one from the Crystallography Open Database"}, "ground_state": {"method": "r²SCAN+rVV10", "program": "dft", "energy_above_hull_meV_per_atom": 0, "magnetic_order": "none"}, "notes_on_the_results": {"notes": ["For the vacancy, DFT's energy is that of a structure which the potential relaxed and DFT didn't, since DFT's forces on it were already small.", "On the potential's vacancy and saddle, r²SCAN+rVV10 found forces of 0.07 eV/Å (rms). Relaxing the saddle in r²SCAN+rVV10 moved atoms by up to 0.19 Å. That took 1 step for the saddle.", "To the potential this lattice is squeezed, with a mean pressure of 1.1 GPa, which can shift its own values.", "In the supercell the potential has 1.41 eV for the saddle that limits its own easiest path, and on the same structures, with no atom moved, a second potential, PET-OMat, has 1.19 eV."]}, "run_times": {"this_property": ["The learned potential PET-MAD, relaxations and nudged elastic bands for a vacancy's hops (53 atoms, at least 1 path, minima and saddles relaxed again with 323 atoms): 76 s on 16 vCPUs (AMD EPYC).", "The learned potential PET-MAD, finite-difference Hessian to precondition DFT's steps, 2 runs (53 atoms): 24 to 27 s each on 4 vCPUs (AMD EPYC).", "r²SCAN+rVV10 single point, 3 runs (53 atoms, 1 k-point, charged cell): 72 to 90 s each on 16 vCPUs, summing to 4.2 min.", "Together these used 90 vCPU-minutes."]}}